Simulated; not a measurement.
{"formula": "Tl2BaUCl8", "space_group": "Pmmm", "property": "relaxed structure and formation energy", "method": {"name": "r²SCAN+rVV10", "program": "dft", "known_error": "On compounds of Pa to Cm in our tests, with or without rVV10, it missed over 50 measured formation enthalpies by 0.07 to 0.08 eV per atom and 147 volumes by 2.2% on average. Its competing phases and elements may have used any of our builds. Put on one zero, their energies agreed within 0.13 meV per atom in nine of ten, but about one magnetic run in fifty ended in another state."}, "notes": ["The values with spin–orbit coupling rest on a further run, with no atom moved and the spins started along c. All the others leave it out. With Pa to Cm we haven't tested the coupling's effect on the formation energy against measurement, and it can differ much between functionals and between programs.", "The hull is built from a list of measured and predicted phases of these elements, in the same method. Most of those were relaxed by a learned potential and then loosely by DFT, which in a few left the potential's cell as it was.", "In our tests the cohesive energies of Th to Cm missed by up to 1 eV per atom.", "Without spin–orbit coupling, which lowers free atoms of Tl, Pb, Bi and Po, the cohesive energy is too high.", "A label such as Cl1 counts that element's sites, in the structure's order.", "Our list of phases has no other structure of this formula, so none was compared.", "A partly filled 5f shell has several states in r²SCAN, and a calculation can end in one that is up to 0.1 eV per atom above the lowest, with another gap and another ranking of the magnetic orders. In our tests against measurement, r²SCAN bound uranium's fluorides and chlorides too strongly, by 0.06 to 0.24 eV per atom, and most at its highest valences.", "The moments on uranium are the spins alone, without the orbital moment, which opposes the spin and is usually as large or larger. The real moments on uranium, and their order, may be quite different, or they may vanish.", "Uranium has no stable isotope, so this crystal is radioactive.", "With spin–orbit coupling a gap in r²SCAN+rVV10 is usually too narrow, so it needn't be nearer the real one than the gap without.", "r²SCAN+rVV10 can choose the wrong magnetic order, or give one to a crystal that really has none."], "caution": "Some of these results are doubtful; see the notes after them.", "structure": {"cell": {"a": 4.913, "b": 7.515, "c": 9.808}, "sites": [["Tl", "2q", 0, 0, 0.2506], ["Ba", "1f", 0.5, 0.5, 0], ["U", "1h", 0.5, 0.5, 0.5], ["Cl", "2m", 0, 0.2514, 0], ["Cl", "2n", 0, 0.2981, 0.5], ["Cl", "4v", 0.5, 0.2792, 0.2833]], "relaxed_in": "r²SCAN+rVV10", "before_relaxation": {"source": "a calculated one from the Alexandria database", "space_group": "P2/m", "cell": {"a": 5.966, "b": 9.368, "c": 7.818, "beta": 103.54}, "sites": [["Tl", "2i", 0, 0.2442, 0], ["Ba", "1g", 0.5, 0, 0.5], ["U", "1h", 0.5, 0.5, 0.5], ["Cl", "2m", 0.0149, 0, 0.2586], ["Cl", "2n", 0.0854, 0.5, 0.306], ["Cl", "4o", 0.437, 0.286, 0.7119]]}}, "values": {"formation_energy_eV_per_atom": -2.052, "energy_above_hull_meV_per_atom": 50, "cohesive_energy_eV_per_atom": 4.0, "band_gap_eV": 0.83, "gap_is_direct": false, "least_direct_gap_eV": 0.86, "density_g_per_cm3": 4.9, "volume_Å3_per_atom": 30.18, "magnetic_order": "ferromagnetic", "kind_of_order_is_decided_in_this_method": false, "net_moment_μB_per_formula_unit": 2.0, "formation_energy_with_spin_orbit_eV_per_atom": -2.019, "band_gap_with_spin_orbit_eV": 0.62, "dimensions_of_bonding": 3, "is_polar": false, "nearest_neighbours_Å": {"U–Cl": 2.7, "Ba–Cl": 3.09, "Tl–Cl": 3.1}, "neighbours": {"Tl": "8 Cl (2 at 3.10, 4 at 3.25 and 2 at 3.32 Å) [distorted TlCl₈ cube]", "Ba": "8 Cl (4 at 3.09 and 4 at 3.24 Å) [BaCl₈ cube]", "U": "8 Cl (4 at 2.70 and 4 at 2.89 Å) [UCl₈ cube]", "Cl1": "2 Ba at 3.09 Å and 2 Tl at 3.10 Å", "Cl2": "2 U at 2.89 Å (117° apart) and 2 Tl at 3.32 Å", "Cl3": "1 U at 2.70 Å, 1 Ba at 3.24 Å and 2 Tl at 3.25 Å"}, "lowest_mixture_of_other_formulas": [{"formula": "Tl2UCl6", "space_group": "P2_1/c", "share_of_atoms": 0.75, "formation_energy_eV_per_atom": -1.792, "structure_is_from": "Alexandria"}, {"formula": "BaCl2", "space_group": "Pnma", "share_of_atoms": 0.25, "formation_energy_eV_per_atom": -3.03, "structure_is_from": "the Materials Project"}], "energy_above_that_mixture_meV_per_atom": 50}, "notes_on_the_results": {"notes": ["DFT reaches this structure both by itself and after a learned potential has taken the relaxation's first steps. No distortion of lower symmetry was looked for, except any that an order of spins or orbitals brings, so the crystal may be unstable against one.", "The crystal's relaxation began in space group P2/m with 12 atoms in the primitive cell, and ended within 0.03 Å of the higher symmetry of space group Pmmm.", "Through its 8 Cl, Tl shares edges with 4 Tl, 4 Ba and 4 U. Through its 8 Cl, Ba shares edges with 8 Tl, 2 Ba and 2 U. Through its 8 Cl, U shares edges with 8 Tl, 2 Ba and 2 U.", "The crystal's strongest bonds, judged by their lengths, formed layers before its relaxation, and now form a three-dimensional network. A bond that joins them, U–Cl, has shortened from 4.12 to 2.89 Å.", "The formation energy is relative to hcp Tl, bcc Ba, α-U and Cl₂ molecules.", "The magnetic order is undecided, since the lowest states are too close to rank with confidence.", "The band gap is indirect, from Γ to the zone-boundary point k = (0, 0.5, 0). Both edges of the gap belong to the majority spin. The least direct gap within one spin lies at Γ. r²SCAN puts the filled 5f levels of uranium too high and the empty ones too low, so the real gap may be much wider than r²SCAN's, as it was by 1.5 to 2 eV in our tests of three dioxides. Here k is in the reciprocal axes of the conventional cell.", "Spin–orbit coupling changes the gap by at most a third, and on average narrows the direct gaps by under a third of the least one, so the bands are taken not to be inverted by it."]}, "run_times": {"relaxation_and_ground_state": ["The learned potential PET-OMat, first guess at the structure, which DFT may not use (12 atoms): 15 s on 4 vCPUs (Intel Xeon).", "r²SCAN+rVV10 single point, 5 runs (12 atoms): from 12 s (36 k-points, light settings) to 50 s (24 k-points, spin-polarised) on 4 vCPUs (Intel Xeon), summing to 2.8 min.", "r²SCAN+rVV10 single point, 13 runs (spin-polarised): from 12 s (24 atoms, 16 k-points, light settings) to 31 s (12 atoms, 128 k-points) on 16 vCPUs, summing to 4.1 min.", "r²SCAN+rVV10 relaxation, 11 runs (spin-polarised): from 44 s (12 atoms, 120 k-points, 2 steps) to 11 min (24 atoms, 24 k-points, 12 steps) on 16 vCPUs, summing to 36 min.", "r²SCAN+rVV10 single point, 2 runs (12 atoms, spin-polarised, light settings): 40 s (48 k-points) and 42 s (40 k-points) on 16 vCPUs (Intel Xeon).", "r²SCAN+rVV10 single point with band energies, 3 runs (12 atoms, spin-polarised): from 19 s (36 k-points, bands at 16 k-points) to 48 s (120 k-points, bands at 125 k-points) on 16 vCPUs (Intel Xeon), summing to 89 s.", "r²SCAN+rVV10+SOC single point with band energies, 2 runs (12 atoms, 36 k-points): 32 s (bands at 16 k-points) and 59 s (with a search for the band edges over many further k-points) on 16 vCPUs (Intel Xeon).", "Together these used 12 vCPU-hours."]}}